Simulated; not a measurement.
{"formula": "V4CoPt5", "space_group": "Pmmm", "property": "Bader charges", "method": {"name": "r²SCAN, with Bader's analysis of the density", "program": "our DFT code", "known_error": "In our tests on over 100 crystals, our DFT code's and VASP's mean charges of an element differed by 0.01 e in the median, and by about 0.3 e at most, in perchlorates, where our DFT code's match a calculation with all the electrons."}, "notes": ["Sites are numbered by element in the order of the structure's list, and are given only where an element's atoms differ by 0.05 e or more.", "A Bader charge is not an oxidation state: in a salt it's usually smaller, and in an alloy it also counts how the atoms share the space.", "Our own script averages the atoms' charges, and gives any maximum of the density on a bond between two like atoms of a non-metal or metalloid to those atoms.", "Electrons between the atoms, as in an electride, count as an atom's unless the density has a maximum there.", "The values leave out spin–orbit coupling.", "The remaining notes are on the crystal's structure and ground state.", "r²SCAN puts the magnetic metals Cr, Fe and Co too low in energy beside many of their compounds, so one that has been made can seem unstable, most of all where that element is among its competing phases.", "r²SCAN can give a metal moments that are too large, or that the real one lacks, and can choose the wrong order."], "caution": "The crystal's structure or ground state is in some doubt; see the notes after the results.", "values": {"mean_charges_e": {"V": 1.16, "Co": 0.4, "Pt": -1.01}, "charges_of_unlike_sites_e": {"V1": 1.19, "V2": 1.13, "Pt1": -1.12, "Pt2": -0.84, "Pt3": -1.13}, "mean_basin_volumes_Å3": {"V": 9.7, "Co": 10.7, "Pt": 18.2}}, "structure": {"cell": {"a": 2.702, "b": 3.846, "c": 13.533}, "sites": [["V", "2q", 0, 0, 0.1966], ["V", "2q", 0, 0, 0.3982], ["Co", "1a", 0, 0, 0], ["Pt", "1h", 0.5, 0.5, 0.5], ["Pt", "2t", 0.5, 0.5, 0.0981], ["Pt", "2t", 0.5, 0.5, 0.2992]], "relaxed_in": "r²SCAN", "starting_structure": "a calculated one from the Alexandria database"}, "ground_state": {"method": "r²SCAN", "program": "our DFT code", "energy_above_hull_meV_per_atom": 58, "magnetic_order": "antiferromagnetic", "kind_of_order_is_decided_in_this_method": false}, "notes_on_the_results": {"notes": ["The remaining notes are on the crystal's structure and ground state.", "The magnetic order is undecided, since the lowest states are too close to rank with confidence."]}, "run_times": {"this_property": ["Our DFT code, r²SCAN single point with Bader charges (20 atoms, 512 k-points, spin-polarised): 2.8 min on 16 vCPUs (Intel Xeon)."]}}